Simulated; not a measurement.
{"formula": "VCo3Ni4", "space_group": "I4/mmm", "property": "electric field gradients and quadrupole couplings", "method": {"name": "r²SCAN", "program": "our DFT code", "known_error": "In our tests on 74 crystals, none a known magnet or with a U, 83 quadrupole couplings lay typically 10% from the measured ones, but small ones can be far off, and in four salts with nearly degenerate d orbitals Fe's Mössbauer splittings were mostly 1.6 to 3 times too large."}, "notes": ["The gradients are for atoms at rest. Vzz is the tensor's principal value of largest size. A coupling is the size of eQVzz/h, for the isotope's tabulated quadrupole moment Q (Stone, IAEA, INDC(NDS)-0833, 2021). A site's number counts its element's sites in the structure's order.", "The gradient at Ni is less sure than the known error says. In our repeats of gradients over 0.3 × 10²¹ V/m² that passed our other checks, our DFT code's and VASP's sizes differed by over a quarter at 17 of 48 sites of Ni and 12 of 44 of Ir, against 4% of all others.", "The gradients are those of the magnetic state, whose order, uneven filling of the orbitals or slight distortion can give a site a gradient or an asymmetry that the structure's symmetry forbids. Where it makes a site's atoms differ, the largest is given. An NQR line leaves out the hyperfine field of that order, which would split it.", "The remaining notes are on the crystal's structure and ground state.", "r²SCAN puts the magnetic metals Cr, Fe and Co too low in energy beside many of their compounds, so one that has been made can seem unstable, most of all where that element is among its competing phases.", "r²SCAN can give a metal moments that are too large, or that the real one lacks, and can choose the wrong order."], "caution": "Some of these results are doubtful; see the notes after them.", "values": {"sites": {"V": {"Vzz_1e21_V_per_m2": -0.17, "asymmetry": 0.0, "Vzz_axis": "along c", "isotope": "51V", "quadrupole_coupling_size_MHz": 0.21, "highest_NQR_line_MHz": 0.045}, "Co1": {"Vzz_1e21_V_per_m2": -4.14, "asymmetry": 0.0, "isotope": "59Co", "quadrupole_coupling_size_MHz": 42.0, "highest_NQR_line_MHz": 9.0}, "Co2": {"Vzz_1e21_V_per_m2": -3.84, "asymmetry": 0.0, "isotope": "59Co", "quadrupole_coupling_size_MHz": 39.0, "highest_NQR_line_MHz": 8.36}, "Ni": {"Vzz_1e21_V_per_m2": 1.28, "asymmetry": 0.94, "isotope": "61Ni", "quadrupole_coupling_size_MHz": 5.01, "highest_NQR_line_MHz": 2.85}}}, "structure": {"cell": {"a": 3.454, "c": 14.547}, "sites": [["V", "2a", 0, 0, 0], ["Co", "2b", 0, 0, 0.5], ["Co", "4e", 0, 0, 0.2515], ["Ni", "8g", 0, 0.5, 0.1243]], "relaxed_in": "r²SCAN", "starting_structure": "a calculated one from the Alexandria database"}, "ground_state": {"method": "r²SCAN", "program": "our DFT code", "energy_above_hull_meV_per_atom": 61, "magnetic_order": "ferrimagnetic"}, "notes_on_the_results": {"notes": ["By Löwdin's projections, V's d orbitals hold 3.99 electrons, and dxy + dx²−y² − (dxz + dyz)/2 − dz² is +0.02, with z along the axis of Vzz. These counts move charge from anions to cations, so they compare only between sites with like neighbours, and to about 0.03 electron. A positive imbalance makes Vzz more positive, but uneven p orbitals, which aren't counted, often outweigh it.", "At Co1, Co2 and Ni, a coarser mesh of k-points may change the gradient by up to a quarter, or by 0.04 × 10²¹ V/m² where it is small.", "Where the asymmetry is near 1, Vzz's sign and axis say little."]}, "run_times": {"this_property": ["Our DFT code, r²SCAN single point with electric field gradients, 2 runs (8 atoms, spin-polarised): 51 s (2,352 k-points) and 1.9 min (4,608 k-points) on 16 vCPUs (AMD EPYC).", "Our DFT code, r²SCAN single point (8 atoms, 1,125 k-points, spin-polarised): 79 s on 4 vCPUs (AMD EPYC).", "Together these used 49 vCPU-minutes."]}}